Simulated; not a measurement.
{"formula": "VIr", "space_group": "Cmmm", "property": "core-level shift in X-ray photoemission", "of": {"line": "V 2p", "reference": "vanadium, in space group 229"}, "method": {"name": "r²SCAN without spin–orbit coupling, with a core electron lifted to the Fermi level on one atom in a supercell of 32 atoms, and the valence electrons relaxed (ΔSCF). Our own script subtracts the reference crystal's result", "program": "VASP 6.6.1", "known_error": "Our only tests on magnets were ten lines of Fe, Co, Ni, NiO, Co₃Sn₂S₂, CuBi₂O₄ and VN (to which r²SCAN gives moments), of which divalent Cu's lay 1.5 eV below the measured one, and the others from 0.7 below to 0.4 above, while in ionic oxides without moments most lines were about 1 eV too high."}, "notes": ["A positive shift is a higher binding energy than the reference's. The initial-state part is from the level's depth in the ground state, and the screening part is positive where the hole is screened less well than in the reference. Satellites, vibrations and surfaces are left out.", "The level's depth is from the crystal's own cell, and the screening part from two runs of the supercell with the same settings, with the hole and without. There the hole's atom is a species of its own, and the others may have softer PAW files.", "The reference was calculated at its measured structure."], "caution": "The crystal's structure or ground state is in some doubt; see the notes after the results.", "values": {"binding_energy_from_the_fermi_level_eV": 512.8, "binding_energy_shift_eV": 0.7, "initial_state_part_eV": 0.69, "screening_part_eV": 0.02, "counted_from": "the Fermi level", "reference_counted_from": "the Fermi level"}, "structure": {"cell": {"a": 5.745, "b": 6.731, "c": 2.811}, "sites": [["V", "4g", 0.2034, 0, 0], ["Ir", "4j", 0, 0.2832, 0.5]], "relaxed_in": "r²SCAN", "starting_structure": "a measured one from the Crystallography Open Database"}, "ground_state": {"method": "r²SCAN", "program": "our DFT code", "energy_above_hull_meV_per_atom": 0, "magnetic_order": "antiferromagnetic", "kind_of_order_is_decided_in_this_method": false}, "notes_on_the_results": {"notes": ["The spins were started in the crystal's antiferromagnetic order. The reference, vanadium, is calculated with no moments allowed, so any shift includes what the moments themselves do.", "The remaining notes are on the crystal's structure and ground state.", "The magnetic order is undecided, since the lowest states are too close to rank with confidence. DFT often gives a metal weak moments that the real one lacks, so this one's may not be real."]}, "run_times": {"this_property": ["VASP, r²SCAN ground state with its core levels, 2 runs: 14 s (1 atom, 25×25×25 k-mesh) and 6.9 min (4 atoms, 4,056 k-points, spin-polarised) on 16 vCPUs (AMD EPYC).", "VASP, r²SCAN ΔSCF core-level binding energy from a ground state and a core-hole run, 2 runs (4×4×4 k-mesh): 2.9 min (27 atoms) and 23 min (32 atoms, spin-polarised) on 16 vCPUs (AMD EPYC).", "Together these used 8.9 vCPU-hours.", "Its runs, timed or not, include those on its reference."]}}